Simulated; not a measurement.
{"formula": "YMg6Hf", "space_group": "Cmmm", "property": "orbital make-up of the electronic states", "method": {"name": "r²SCAN, with Löwdin's projections of the states", "program": "our DFT code", "known_error": "In our tests on 61 crystals, our DFT code and VASP agreed within 0.05 eV on a centre and 1 point on a share nine times in ten, but another choice of orbitals often changes a share by 10 to 60% of itself, and typically moves a centre by 0.1 eV, or by 0.3 for an early metal's d and 0.7 for a metal's p."}, "notes": ["Our DFT code projects the states on free atoms' orbitals, made orthogonal by Löwdin's method, and our own script averages over energy, so counts and shares are approximate.", "A shell's centre is the mean energy of the middle 80% of its filled states, over all its element's atoms, and its marks are the means around their 10% and 90% points. Its count includes its share of the bonds, so a formally empty shell has one too.", "Energies are from the Fermi level, and states are counted down to −17 eV. A shell may have gaps between its marks, so its centre is a mean and needn't be a level. Weight in a distant band can pull a mark far out, and the centre too.", "Densities of states are of both spins, and are converged to about 5%, except beside narrow peaks and in dips. Those at the Fermi level are averaged over about 0.1 eV, so beside a steep edge they take in its tail.", "The rest of the states lies in shells that aren't named, such as most elements' outer s, or in no orbital, as between the atoms. Most metals' empty p shells aren't projected on, so their neighbours' counts and shares take in part of that weight.", "The d shell of Y is wide enough to take in part of the neighbours' states, so its weight in the filled states and at the Fermi level can be too high.", "These states are calculated without spin–orbit coupling, which would split Hf 5d."], "caution": "The crystal's structure or ground state is in some doubt; see the notes after the results.", "structure": {"cell": {"a": 7.794, "b": 9.788, "c": 4.882}, "sites": [["Y", "2a", 0, 0, 0], ["Mg", "4e", 0.25, 0.25, 0], ["Mg", "4h", 0.2595, 0, 0.5], ["Mg", "4j", 0, 0.2563, 0.5], ["Hf", "2b", 0.5, 0, 0]], "relaxed_in": "r²SCAN", "starting_structure": "a calculated one from the Alexandria database"}, "values": {"filled_shells": {"Y 4d": {"electrons_per_atom": 2.9, "centre_eV": -1.12, "lower_mark_eV": -3.1, "upper_mark_eV": -0.2}, "Hf 5d": {"electrons_per_atom": 3.8, "centre_eV": -1.01, "lower_mark_eV": -2.8, "upper_mark_eV": -0.2}}, "states_at_the_fermi_level_per_eV_per_atom": 0.43, "mean_states_per_eV_per_atom_in_ranges_from_the_fermi_level": {"−1.5 to 0 eV": 0.69, "−0.3 to 0 eV": 0.63, "0 to 0.3 eV": 0.48, "0 to 1.5 eV": 0.52}, "shares_at_the_fermi_level_percent": {"Hf 5d": 38, "Y 4d": 27, "the rest": 35}, "states_at_the_fermi_level_per_eV_per_atom_of_its_element": {"Y 4d": 0.92, "Hf 5d": 1.29}}, "ground_state": {"method": "r²SCAN", "program": "our DFT code", "energy_above_hull_meV_per_atom": 94, "magnetic_order": "none"}, "notes_on_the_results": {"notes": ["Within 1.5 eV of the Fermi level the density of states, per eV and atom and averaged over about 0.1 eV, is highest (1.13) at −0.45 eV. It stays above half of that from −1.03 to −0.12 eV. Within 1.5 eV of the Fermi level it is lowest (0.41) at +0.50 eV.", "The remaining notes are on the crystal's structure and ground state.", "Learned potentials relaxed some other structures of this formula and put them higher, and DFT didn't calculate them, so one may still be lower."]}, "run_times": {"this_property": ["Our DFT code, r²SCAN single point with density of states (8 atoms, 252 k-points, 1,694-point k-mesh for the density of states): 20 s on 16 vCPUs (Intel Xeon)."]}}